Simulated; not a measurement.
{"formula": "BaCuScS3", "space_group": "Cmcm", "property": "point defect", "of": {"defect": "Sc vacancy"}, "method": {"name": "HSE06 supercell at one k-point, with the atoms held where r²SCAN left them after a search in PBEsol, and corrected for its size", "program": "VASP 6.6.1, with our DFT code for the band gap and the permittivities, and pydefect 0.10.1 for the correction", "known_error": "This sort of defect wasn't checked systematically, but donors' levels deeper than 0.1 eV were 0.3 eV from measured ones on average, and anion vacancies' 0.5 eV."}, "notes": ["Charges from +1 to −3 were calculated, in a supercell of 60 atoms whose images lie 9.8 Å apart. There, at one mean-value k-point, away from Γ, VASP relaxed 25 defect structures with PBEsol, and then, with r²SCAN, the best at each charge that the defect held. A relaxation stops, often at its first step in the second functional, once it is predicted to gain under 4 meV more in the first or 8 meV in the second, and that gain is counted. One that runs out of steps may have up to 50 meV left. The size correction (after Kumagai and Oba) uses a static permittivity of 13.6 to 19.8 by axis.", "At a charge of −1 or above, the vacancy's holes can bond the anions around it in many ways. So further starting structures brought those anions together, or moved one towards the empty site. The most promising new structures, if any, were also relaxed in r²SCAN, and count where it finds them clearly lower. A still lower one isn't ruled out.", "Only the nearest neighbours are listed, so longer bonds may be left out.", "The remaining notes are on the crystal's structure and ground state.", "r²SCAN puts Cu's and Ag's filled d levels too high, so such a compound's gap is typically 0.6 to 1.1 eV too narrow, and can close."], "caution": "Some of these results are doubtful; see the notes after them.", "values": {"host_band_gap_eV": 1.77, "stable_charges": null, "transition_levels": [{"charges": "+1/-3", "above_valence_band_eV": null, "below_conduction_band_eV": null}]}, "structure": {"cell": {"a": 3.894, "b": 13.446, "c": 9.804}, "sites": [["Ba", "4c", 0, 0.256, 0.25], ["Cu", "4c", 0, 0.5329, 0.25], ["Sc", "4a", 0, 0, 0], ["S", "4c", 0, 0.9375, 0.25], ["S", "8f", 0, 0.3732, 0.5544]], "relaxed_in": "r²SCAN", "starting_structure": "a calculated one from the Materials Project"}, "ground_state": {"method": "r²SCAN", "program": "our DFT code", "energy_above_hull_meV_per_atom": 0, "magnetic_order": "none"}, "notes_on_the_results": {"notes": ["VASP then ran HSE06 on four of the defect's structures and on the perfect cell, with the atoms held. Those are the states that were stable in r²SCAN or might become so, and the hybrid hasn't tested any other charge. The valence-band top is the perfect cell's highest level, moved by r²SCAN's step from its k-point to the true top, and the gap of 1.8 eV is HSE06's by our DFT code.", "The study in r²SCAN has these doubts. The closed shell at a charge of −1 came out unstable beside a stable open one, from whose structure it wasn't started. So a lower form or spin of it may have been missed, and its energy and levels aren't settled. A separate search, for the crystal's doping limits, found this defect lower, with a formation energy at the valence-band top of 2.83 eV at a charge of −2. So which charges are stable isn't settled, nor is any level or energy that this undercuts. Whether a charge more positive than −2 is stable isn't known, since that turns on an energy that this method can't give. The hybrid ran only on its structures, so a level beside a charge of 0, −1, −2 and −3 isn't settled here either.", "As the Fermi level rises through the gap, the defect's charge seems to go from +1 to −3. (+1/−3) isn't settled: at a charge of −2, the search for a trapped hole found only one that has at most a quarter of its orbital on any one atom, and whose depth this method can't give. Whatever that state's energy, the charges −1 and −3 cross 0.39 eV above the valence-band top and 1.38 eV below the conduction-band bottom. The charge of +1 may not be stable at all, since the state at a charge of −2 may lie lower.", "Counting from the valence-band top, the study from r²SCAN's energies, in the same gap, has (+1/0) at 0.17 eV; (0/−3) unsettled at 0.44 eV. Not all of that study's levels are settled.", "At a charge of −3, its 6 nearest S (at first 2.59 to 2.64 Å away) move by up to 0.2 Å outwards, and its 4 nearest Cu (at first 3.16 Å away) move by under 0.05 Å on average. At a charge of +1, one S atom nearby moves 1.9 Å towards the site, and then has 2 S at 2.11 Å.", "These further numbers aren't settled. By HSE06's own states, at +1, 0, −1 and −3, (+1/−3) lies 0.40 eV above the valence-band top."]}, "run_times": {"this_property": ["Our DFT code, r²SCAN single point (12 atoms, 48 k-points): 8 s on 4 vCPUs (AMD EPYC).", "Our DFT code, HSE06 single point with band energies (12 atoms, 81 k-points, bands at 1 k-point): 2.0 min on 16 vCPUs (AMD EPYC).", "Our DFT code, r²SCAN single point with band energies (12 atoms, 96 k-points, bands at 4 k-points): 14 s on 4 vCPUs (AMD EPYC).", "Our DFT code, r²SCAN DFPT Γ-point phonons, permittivity and Born charges with their ground state (12 atoms, 96 k-points, further k-points of its own for the field's response): 51 s on 16 vCPUs (AMD EPYC).", "pydefect, finite-size charge corrections, 38 runs: 2 to 7 s each on 4 vCPUs, summing to 1.7 min.", "Its runs, timed or not, include those on the perfect crystal, and the semilocal search for the defect's structures."]}}